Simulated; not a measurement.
{"formula": "InAlTe3", "space_group": "Cc", "property": "quasiparticle band gap", "method": {"name": "G₀W₀ from r²SCAN, without phonons or spin–orbit coupling, but for the values that name the coupling", "program": "dft", "known_error": "In our tests on 16 semiconductors with heavy atoms, none an oxide, G₀W₀ from r²SCAN missed the measured band gap by 0.2 eV on average without spin–orbit coupling, and by 0.13 with it."}, "notes": ["For the gap with spin–orbit coupling, each band edge is moved as the coupling moves it in r²SCAN.", "The DFT code gives the quasiparticle levels, and our own scripts extrapolate them in plane waves and k-points and interpolate them onto a denser mesh of k-points.", "Coordinates of k are in the reciprocal axes of the conventional cell."], "values": {"band_gap_eV": 1.91, "gap_type": "indirect", "valence_top_at": "Γ", "conduction_bottom_at": "near k = (0.34, 1, −0.33)", "least_direct_gap_eV": 2.13, "least_direct_gap_at": "Γ", "numerical_error_eV": 0.06, "quasiparticle_weight_at_valence_top": 0.76, "quasiparticle_weight_at_conduction_bottom": 0.78, "gap_between_the_same_states_in_r²SCAN_eV": 1.22, "gap_between_the_same_states_with_bare_exchange_eV": 6.6, "band_gap_with_spin_orbit_eV": 1.77, "least_direct_gap_with_spin_orbit_eV": 1.98}, "structure": {"cell": {"a": 7.405, "b": 13.027, "c": 7.349, "beta": 106.73}, "sites": [["In", "4a", 0, 0.2481, 0], ["Al", "4a", 0.0296, 0.4167, 0.5079], ["Te", "4a", 0.3629, 0.0712, 0.6335], ["Te", "4a", 0.3873, 0.4259, 0.6466], ["Te", "4a", 0.4001, 0.2603, 0.0996]], "relaxed_in": "r²SCAN+rVV10", "starting_structure": "a calculated one, made by putting other elements into a structure from the Materials Project or the Crystallography Open Database and relaxing it with the learned potential PET-OMat"}, "ground_state": {"method": "r²SCAN+rVV10", "program": "dft", "energy_above_hull_meV_per_atom": 0, "band_gap_eV": 1.21, "band_gap_with_spin_orbit_eV": 1.07, "magnetic_order": "none"}, "notes_on_the_results": {"notes": ["G₀W₀ starts from r²SCAN without rVV10, whose gap on this structure is 1.22 eV.", "On 24 k-points, with the screening and the empty bands cut off at 100 eV, G₀W₀'s gap is an unconverged 1.84 eV. Extrapolating the mesh, from 8 and 24 points, changes that by +0.04 eV. Extrapolating the basis, by runs with harder PAW files and cutoffs of up to 260 eV on a coarser mesh, and by a remainder that is fitted to higher cutoffs in small cells, changes it by +0.03 eV. The numerical error is about ±0.06 eV, mostly from the basis."]}, "run_times": {"this_property": ["G₀W₀@r²SCAN quasiparticle energies with their ground state, 4 runs (10 atoms): from 25 s (3 k-points, 835 bands, 100 eV screening cutoff) to 2.3 min (3 k-points, 1,714 bands, 165 eV screening cutoff) on 4 vCPUs (Intel Xeon), summing to 4.3 min.", "G₀W₀@r²SCAN quasiparticle energies with their ground state, 2 runs (10 atoms): 95 s (24 k-points, 835 bands, 100 eV screening cutoff) and 98 s (3 k-points, 3,312 bands, 260 eV screening cutoff) on 16 vCPUs.", "r²SCAN+rVV10 single point with band energies, 2 runs (10 atoms, 3×3×3 k-mesh): 18 s (bands at 6 k-points) and 19 s (bands at 3 k-points) on 4 vCPUs (Intel Xeon).", "r²SCAN single point, 2 runs (10 atoms): 8 s (3×3×3 k-mesh) and 29 s (5×5×5 k-mesh) on 4 vCPUs (Intel Xeon 6975P-C).", "r²SCAN single point with band energies, 2 runs (10 atoms, 3×3×3 k-mesh): 10 s (bands at 26 k-points) and 93 s (bands at 79 k-points) on 4 vCPUs (AMD EPYC).", "r²SCAN single point with band energies (10 atoms, 3×3×3 k-mesh, bands at 17 k-points): 6 s on 16 vCPUs (Intel Xeon).", "r²SCAN+SOC single point with band energies (10 atoms, 3×3×3 k-mesh, with a search for the band edges over many further k-points): 22 s on 16 vCPUs (Intel Xeon).", "r²SCAN single point with band energies (10 atoms, 3×3×3 k-mesh, bands at 3 k-points): 21 s on 4 vCPUs (Intel Xeon).", "Together these used 89 vCPU-minutes."]}}